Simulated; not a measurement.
{"formula": "Mn7W(PO4)12", "space_group": "P1", "property": "Bader charges", "method": {"name": "r²SCAN+U (U = 1.7 eV on Mn and 3 eV on W), with Bader's analysis of the density", "program": "our DFT code", "known_error": "In our tests on over 100 crystals, our DFT code's and VASP's mean charges of an element differed by 0.01 e in the median, and by about 0.3 e at most, in perchlorates, where our DFT code's match a calculation with all the electrons."}, "notes": ["Sites are numbered by element in the order of the structure's list, and are given only where an element's atoms differ by 0.05 e or more.", "A Bader charge is not an oxidation state: in a salt it's usually smaller, and in an alloy it also counts how the atoms share the space.", "Our own script averages the atoms' charges, and gives any maximum of the density on a bond between two like atoms of a non-metal or metalloid to those atoms.", "Electrons between the atoms, as in an electride, count as an atom's unless the density has a maximum there.", "The values leave out spin–orbit coupling.", "The remaining notes are on the crystal's structure and ground state.", "r²SCAN+U can choose the wrong magnetic order, or give one to a crystal that really has none."], "caution": "The crystal's structure or ground state is in some doubt; see the notes after the results.", "structure": {"cell": {"a": 8.159, "b": 8.399, "c": 11.45, "alpha": 89.88, "beta": 89.31, "gamma": 89.89}, "sites": [["Mn", "1a", 0, 0, 0], ["Mn", "1a", -0.0011, 0.5026, 0.2618], ["Mn", "1a", 0.0061, 0.0632, 0.492], ["Mn", "1a", 0.4994, 0.0049, 0.2623], ["Mn", "1a", 0.506, 0.5594, 0.4953], ["Mn", "1a", 0.502, 0.5019, 0.9934], ["Mn", "1a", 0.9969, 0.563, 0.7654], ["W", "1a", 0.4998, 0.0634, 0.7579], ["P", "1a", 0.1315, 0.9109, 0.7327], ["P", "1a", 0.14, 0.6465, 0.0247], ["P", "1a", 0.2158, 0.7833, 0.3677], ["P", "1a", 0.2862, 0.2831, 0.3881], ["P", "1a", 0.3527, 0.1523, 0.0313], ["P", "1a", 0.3598, 0.4308, 0.735], ["P", "1a", 0.643, 0.6456, 0.2281], ["P", "1a", 0.6453, 0.9088, 0.5132], ["P", "1a", 0.7232, 0.778, 0.8755], ["P", "1a", 0.7897, 0.2866, 0.8921], ["P", "1a", 0.8566, 0.4144, 0.5277], ["P", "1a", 0.8622, 0.1482, 0.2366], ["O", "1a", 0.021, 0.0093, 0.6545], ["O", "1a", 0.026, 0.5968, 0.9251], ["O", "1a", 0.0653, 0.7026, 0.3177], ["O", "1a", 0.0853, 0.8124, 0.0652], ["O", "1a", 0.1092, 0.9548, 0.8597], ["O", "1a", 0.1205, 0.5291, 0.1257], ["O", "1a", 0.1293, 0.7312, 0.7145], ["O", "1a", 0.1607, 0.9011, 0.462], ["O", "1a", 0.1792, 0.1045, 0.065], ["O", "1a", 0.1808, 0.4216, 0.7734], ["O", "1a", 0.1833, 0.4042, 0.3233], ["O", "1a", 0.1894, 0.2019, 0.4892], ["O", "1a", 0.3125, 0.8632, 0.2659], ["O", "1a", 0.3138, 0.9572, 0.7018], ["O", "1a", 0.3267, 0.6628, 0.4277], ["O", "1a", 0.3212, 0.6485, 0.9861], ["O", "1a", 0.3451, 0.1634, 0.2953], ["O", "1a", 0.3625, 0.3333, 0.0355], ["O", "1a", 0.3795, 0.5391, 0.6299], ["O", "1a", 0.3899, 0.1016, 0.9022], ["O", "1a", 0.4136, 0.2579, 0.6997], ["O", "1a", 0.4368, 0.3608, 0.4411], ["O", "1a", 0.4777, 0.478, 0.8314], ["O", "1a", 0.4788, 0.0616, 0.1032], ["O", "1a", 0.5245, 0.5463, 0.155], ["O", "1a", 0.5254, 0.9601, 0.4195], ["O", "1a", 0.5759, 0.8649, 0.8165], ["O", "1a", 0.5966, 0.7464, 0.5606], ["O", "1a", 0.6126, 0.0279, 0.6166], ["O", "1a", 0.6172, 0.6049, 0.3569], ["O", "1a", 0.621, 0.8263, 0.2109], ["O", "1a", 0.6557, 0.6616, 0.9649], ["O", "1a", 0.6784, 0.4508, 0.564], ["O", "1a", 0.6801, 0.3536, 0.9896], ["O", "1a", 0.6819, 0.1448, 0.2772], ["O", "1a", 0.6834, 0.1666, 0.8194], ["O", "1a", 0.8129, 0.9065, 0.9414], ["O", "1a", 0.8209, 0.6088, 0.1937], ["O", "1a", 0.8192, 0.7078, 0.7719], ["O", "1a", 0.8254, 0.918, 0.4801], ["O", "1a", 0.8456, 0.4037, 0.7992], ["O", "1a", 0.8736, 0.2326, 0.5428], ["O", "1a", 0.8805, 0.0301, 0.1363], ["O", "1a", 0.8861, 0.4606, 0.4009], ["O", "1a", 0.9106, 0.3157, 0.1963], ["O", "1a", 0.9353, 0.1999, 0.9423], ["O", "1a", 0.9743, 0.5093, 0.6048], ["O", "1a", 0.9812, 0.0995, 0.334]], "relaxed_in": "r²SCAN+U (U = 1.7 eV on Mn and 3 eV on W)", "starting_structure": "a calculated one from the Alexandria database"}, "values": {"mean_charges_e": {"Mn": 2.17, "W": 3.36, "P": 3.9, "O": -1.36}, "charges_of_unlike_sites_e": {"O1": -1.4, "O2": -1.36, "O3": -1.36, "O4": -1.32, "O5": -1.43, "O6": -1.35, "O7": -1.38, "O8": -1.35, "O9": -1.36, "O10": -1.39, "O11": -1.37, "O12": -1.32, "O13": -1.28, "O14": -1.35, "O15": -1.32, "O16": -1.35, "O17": -1.32, "O18": -1.38, "O19": -1.37, "O20": -1.38, "O21": -1.36, "O22": -1.37, "O23": -1.4, "O24": -1.37, "O25": -1.35, "O26": -1.4, "O27": -1.36, "O28": -1.37, "O29": -1.35, "O30": -1.36, "O31": -1.31, "O32": -1.4, "O33": -1.33, "O34": -1.38, "O35": -1.36, "O36": -1.35, "O37": -1.4, "O38": -1.31, "O39": -1.38, "O40": -1.4, "O41": -1.39, "O42": -1.34, "O43": -1.34, "O44": -1.4, "O45": -1.33, "O46": -1.39, "O47": -1.34, "O48": -1.36}, "mean_basin_volumes_Å3": {"Mn": 6.5, "W": 8.3, "P": 2.8, "O": 14.5}}, "ground_state": {"method": "r²SCAN+U", "program": "our DFT code", "energy_above_hull_meV_per_atom": 51, "magnetic_order": "ferrimagnetic", "kind_of_order_is_decided_in_this_method": false}, "notes_on_the_results": {"notes": ["The remaining notes are on the crystal's structure and ground state.", "The magnetic order is undecided, since the lowest states are too close to rank with confidence.", "The ground state's Fermi level lies about 0.1 eV below a gap of about 1.7 eV, with 2 holes between them for every 68 atoms. A functional without exact exchange, or a high symmetry, can spread out a carrier that the real crystal traps.", "The crystal comes out as a metal with its U, which suits insulators: a U favours moments, and an order of charges or orbitals that would open a gap can be missed."]}, "run_times": {"this_property": ["Our DFT code, r²SCAN+U single point with Bader charges (68 atoms, 120 k-points, spin-polarised): 23 min on 32 vCPUs (Intel Xeon)."]}}